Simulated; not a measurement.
{"material": "amorphous Al₀.₉Ta₀.₁O₁.₆ on InAs", "family": "amorphous insulators on silicon, germanium and other cubic channels", "design": {"channel": "InAs", "host": "Al", "guest": "Ta", "share": 0.1, "nitrogen": 0}, "what": "one periodic stack of amorphous Al₀.₉Ta₀.₁O₁.₆ and InAs(001), with two interfaces", "formula": "Al63In48Ta7As40O124", "method": "A stack is periodic, with two abrupt interfaces on InAs(001), and has no native oxide, interlayer, hydrogen or fixed charge. Both of the channel's faces end in In. The insulator has just enough extra anions to take the electrons of the faces' cut bonds. The insulator was melted and quenched between the faces by the learned potential PET-MAD, with every mass set to 25 u, under restraints that keep the channel whole, its back bonds free of anions, the anions apart and the film unpolarised. Then r²SCAN relaxed it for up to about eight steps at one k-point, with the channel's inner planes held, and lined up the two sides by the potentials at their atoms. The insulator's edges are medians over 6 cells of the glass alone, which PET-MAD quenched and r²SCAN relaxed. They are from PBE0 with 1/ε∞ of exact exchange, in one snapshot of PET-MAD's zero-point and 300 K vibrations. The channel's edges are HSE06's at r²SCAN's lattice, with the valence edge raised as spin–orbit coupling raises r²SCAN's. The code is our DFT code, but for the channel's lattice and spin–orbit shift and the glass's ε∞, which are VASP's.", "check_against_measurements": {"summary": "This method failed its check, against internal photoemission from one group on 12 channels and photoemission from seven groups on silicon. Between channels, a change in the insulator's conduction edge over the channel's valence edge was 0.68 eV off (root mean square), where 0.5 was allowed and predicting no change gives 0.70. A change of insulator was 0.69 eV off for electrons, against 0.64, and 0.87 for holes, against 0.92. Without silica, both were about twice as far off as predicting no change. Against internal photoemission, the conduction edges of insulators other than silica lay 0.5 eV too low on silicon, on average, and 0.5 eV too high on germanium. Barriers for holes were 0.7 eV too high on average, and Al₂O₃'s and HfO₂'s on silicon 0.9 to 2.3 eV too high. Nine of the alloy channels weren't compared, SiGe among them. The channel's gap, which the barrier for electrons subtracts, is unchecked, as are the density, the permittivity and the bonds.", "properties": {}}, "caveats": ["The potential feels no long-range field, and it sets where the ions near the interface end up, and so the interface's dipole. Melting eight pairs again in r²SCAN moved their mean barriers by up to 0.7 eV, and the standard errors leave that out.", "A stack has a gap if r²SCAN gives it over 0.3 eV at its one k-point. The others are averaged in, and the mean is unsound if they are the majority.", "By our own rule, a cell is partly crystallised if its cations' strongest Bragg peak is over half a perfect crystal's. Glassy ones have 0.15 to 0.4 of it, and some lie between.", "The hybrid's gaps of these glasses can miss those of real films by about 2 eV either way. Silica's is 9.9 eV against a measured 8.9 (Afanas'ev and Stesmans, 2000)."], "against_photoemission": "This very pair wasn't compared. In the check's Al₂O₃ on InAs, the insulator's conduction edge over the channel's valence edge is 0.26 eV above one group's measured value, and the barrier for holes is 0.80 eV above what follows from that group's gap of the insulator. This design may miss by another amount.", "this_stack": {"electron_barrier_ev": 4.154, "hole_barrier_ev": 2.763, "r2scan_gap_at_one_k_point_ev": 1.281}, "mean_of_all_stacks": {"electron_barrier_ev": 3.912, "hole_barrier_ev": 3.007, "percent_with_a_gap": 100.0}, "partly_crystallised": false, "strongest_bragg_peak_of_the_cations": 0.154, "mean_atom_of_the_channel_faces": {"bonds_to_insulator_anions": 2.188, "bonds_to_insulator_cations": 0.438, "bonds_along_the_face": 0.0, "share_with_under_four_bonds": 0.062}, "largest_force_left_ev_angstrom": 0.105, "quench_ps": 13.8, "structure_from_learned_potential": {"lattice_angstrom": [[12.219, 0.0, 0.0], [0.0, 12.219, 0.0], [0.0, 0.0, 33.611]], "sites_fractional": [["In", 0.9687, 0.9885, 0.4468], ["In", 0.2839, 0.2796, 0.4518], ["In", 0.0177, 0.5068, 0.4496], ["In", 0.23, 0.7403, 0.4403], ["In", 0.5176, 0.9969, 0.4666], ["In", 0.778, 0.305, 0.4573], ["In", 0.5089, 0.5064, 0.4426], ["In", 0.7632, 0.7599, 0.4464], ["As", 0.1372, 0.3742, 0.4072], ["As", 0.3881, 0.119, 0.4157], ["As", 0.1214, 0.8917, 0.404], ["As", 0.3783, 0.6332, 0.4032], ["As", 0.6394, 0.3785, 0.4037], ["As", 0.8683, 0.1455, 0.412], ["As", 0.626, 0.8878, 0.4102], ["As", 0.8867, 0.6271, 0.4061], ["In", 0.0041, 0.2526, 0.3634], ["In", 0.2627, 0.012, 0.3635], ["In", 0.004, 0.7544, 0.3608], ["In", 0.2523, 0.5018, 0.361], ["In", 0.5027, 0.2461, 0.3651], ["In", 0.7519, 0.0088, 0.3639], ["In", 0.5092, 0.7614, 0.3625], ["In", 0.758, 0.5075, 0.361], ["As", 0.125, 0.125, 0.3181], ["As", 0.375, 0.375, 0.3181], ["As", 0.125, 0.625, 0.3181], ["As", 0.375, 0.875, 0.3181], ["As", 0.625, 0.125, 0.3181], ["As", 0.875, 0.375, 0.3181], ["As", 0.625, 0.625, 0.3181], ["As", 0.875, 0.875, 0.3181], ["In", 0.0, 0.0, 0.2726], ["In", 0.25, 0.25, 0.2726], ["In", 0.0, 0.5, 0.2726], ["In", 0.25, 0.75, 0.2726], ["In", 0.5, 0.0, 0.2726], ["In", 0.75, 0.25, 0.2726], ["In", 0.5, 0.5, 0.2726], ["In", 0.75, 0.75, 0.2726], ["As", 0.125, 0.375, 0.2272], ["As", 0.375, 0.125, 0.2272], ["As", 0.125, 0.875, 0.2272], ["As", 0.375, 0.625, 0.2272], ["As", 0.625, 0.375, 0.2272], ["As", 0.875, 0.125, 0.2272], ["As", 0.625, 0.875, 0.2272], ["As", 0.875, 0.625, 0.2272], ["In", 0.0, 0.25, 0.1818], ["In", 0.25, 0.0, 0.1818], ["In", 0.0, 0.75, 0.1818], ["In", 0.25, 0.5, 0.1818], ["In", 0.5, 0.25, 0.1818], ["In", 0.75, 0.0, 0.1818], ["In", 0.5, 0.75, 0.1818], ["In", 0.75, 0.5, 0.1818], ["As", 0.125, 0.125, 0.1363], ["As", 0.375, 0.375, 0.1363], ["As", 0.125, 0.625, 0.1363], ["As", 0.375, 0.875, 0.1363], ["As", 0.625, 0.125, 0.1363], ["As", 0.875, 0.375, 0.1363], ["As", 0.625, 0.625, 0.1363], ["As", 0.875, 0.875, 0.1363], ["In", 0.003, 0.9945, 0.0885], ["In", 0.2475, 0.2508, 0.0915], ["In", 0.9938, 0.5078, 0.092], ["In", 0.2439, 0.7563, 0.0895], ["In", 0.5005, 0.9978, 0.0904], ["In", 0.7558, 0.2433, 0.0937], ["In", 0.4929, 0.5084, 0.0929], ["In", 0.7505, 0.7507, 0.0884], ["As", 0.107, 0.371, 0.0488], ["As", 0.3688, 0.1208, 0.0472], ["As", 0.1157, 0.8637, 0.039], ["As", 0.3805, 0.6373, 0.0428], ["As", 0.6214, 0.3741, 0.0562], ["As", 0.8574, 0.1076, 0.0474], ["As", 0.6214, 0.8742, 0.0414], ["As", 0.8739, 0.6245, 0.0405], ["In", 0.966, 0.2456, 0.0057], ["In", 0.2508, 0.9938, 0.9988], ["In", 0.9573, 0.7691, 0.9876], ["In", 0.2239, 0.521, 0.014], ["In", 0.5033, 0.252, 0.0116], ["In", 0.7093, 0.0172, 0.9903], ["In", 0.495, 0.7639, 0.9899], ["In", 0.7482, 0.4738, 0.007], ["O", 0.6682, 0.0684, 0.7439], ["O", 0.4284, 0.6633, 0.6815], ["Al", 0.4812, 0.424, 0.8677], ["Ta", 0.447, 0.7111, 0.8923], ["Al", 0.1475, 0.8945, 0.6388], ["O", 0.6367, 0.931, 0.847], ["O", 0.2121, 0.8156, 0.4974], ["O", 0.5276, 0.5604, 0.8919], ["O", 0.4359, 0.8738, 0.8963], ["O", 0.2148, 0.2152, 0.5756], ["Al", 0.636, 0.5947, 0.9263], ["O", 0.2286, 0.7763, 0.6459], ["O", 0.3939, 0.907, 0.9764], ["Ta", 0.143, 0.9216, 0.8715], ["O", 0.6417, 0.1308, 0.6617], ["Ta", 0.3248, 0.7239, 0.7152], ["Ta", 0.936, 0.9504, 0.5955], ["Al", 0.9837, 0.2755, 0.7721], ["O", 0.8228, 0.334, 0.9822], ["O", 0.6778, 0.1473, 0.571], ["O", 0.2332, 0.0095, 0.6409], ["Al", 0.0313, 0.4839, 0.8163], ["Al", 0.4586, 0.3748, 0.5177], ["Al", 0.7781, 0.1181, 0.6534], ["O", 0.4291, 0.9143, 0.5101], ["O", 0.7254, 0.7932, 0.7772], ["Al", 0.9011, 0.5842, 0.8981], ["O", 0.7363, 0.4091, 0.6048], ["O", 0.0239, 0.2532, 0.9492], ["Al", 0.4744, 0.443, 0.5932], ["Al", 0.2637, 0.7279, 0.5975], ["O", 0.8246, 0.7619, 0.853], ["O", 0.6828, 0.2995, 0.5075], ["O", 0.0628, 0.2536, 0.8794], ["O", 0.0002, 0.9524, 0.9074], ["Al", 0.6901, 0.4962, 0.6443], ["O", 0.4508, 0.4783, 0.8183], ["Ta", 0.3723, 0.0693, 0.6317], ["O", 0.8617, 0.3229, 0.5558], ["Al", 0.8653, 0.8204, 0.5258], ["O", 0.0863, 0.8538, 0.5927], ["Al", 0.8698, 0.8262, 0.7582], ["O", 0.5691, 0.7273, 0.9304], ["Al", 0.8574, 0.3331, 0.6081], ["Al", 0.6563, 0.6814, 0.7583], ["Al", 0.4345, 0.6343, 0.8099], ["Al", 0.721, 0.3965, 0.8877], ["Al", 0.1461, 0.2888, 0.8395], ["Al", 0.2231, 0.357, 0.5584], ["O", 0.6309, 0.4126, 0.8478], ["O", 0.2505, 0.0469, 0.7641], ["O", 0.0864, 0.5273, 0.7708], ["O", 0.8148, 0.448, 0.6754], ["Al", 0.5793, 0.888, 0.6253], ["O", 0.7782, 0.6237, 0.6431], ["O", 0.9543, 0.3695, 0.8098], ["O", 0.5797, 0.6186, 0.7943], ["O", 0.4951, 0.7777, 0.6096], ["Al", 0.7469, 0.7398, 0.6757], ["Al", 0.7961, 0.1316, 0.7399], ["Al", 0.1204, 0.1312, 0.5465], ["O", 0.5959, 0.9234, 0.573], ["O", 0.1622, 0.6702, 0.564], ["O", 0.2565, 0.2749, 0.5113], ["O", 0.2706, 0.8995, 0.8428], ["Al", 0.5308, 0.1583, 0.8518], ["O", 0.4721, 0.7626, 0.8377], ["O", 0.6041, 0.4066, 0.6735], ["O", 0.0264, 0.8121, 0.8533], ["Al", 0.2544, 0.5204, 0.8662], ["O", 0.4121, 0.3798, 0.466], ["O", 0.2214, 0.5083, 0.6862], ["Al", 0.3294, 0.1665, 0.5409], ["Al", 0.2845, 0.4918, 0.6394], ["O", 0.6312, 0.0635, 0.5045], ["Al", 0.3651, 0.9797, 0.7516], ["O", 0.8531, 0.9311, 0.8027], ["Al", 0.7495, 0.2489, 0.9473], ["O", 0.535, 0.2643, 0.7166], ["O", 0.6865, 0.8467, 0.6519], ["O", 0.4603, 0.9442, 0.7909], ["O", 0.1594, 0.4367, 0.8398], ["O", 0.6416, 0.3337, 0.925], ["O", 0.2556, 0.2396, 0.9177], ["O", 0.1117, 0.2323, 0.7914], ["Ta", 0.1072, 0.5664, 0.7183], ["Al", 0.1889, 0.1107, 0.8021], ["Al", 0.4616, 0.9698, 0.936], ["O", 0.9644, 0.4181, 0.6235], ["Al", 0.5333, 0.2218, 0.9271], ["O", 0.5607, 0.5482, 0.6156], ["Al", 0.8913, 0.0006, 0.936], ["Al", 0.2051, 0.6998, 0.9313], ["Al", 0.4727, 0.6537, 0.6321], ["O", 0.8294, 0.3076, 0.8993], ["Ta", 0.6357, 0.6238, 0.5132], ["O", 0.5319, 0.716, 0.5352], ["O", 0.338, 0.6296, 0.8524], ["O", 0.1652, 0.5897, 0.8989], ["O", 0.3467, 0.4357, 0.8917], ["O", 0.8471, 0.0639, 0.6968], ["O", 0.1685, 0.7045, 0.7222], ["Al", 0.4847, 0.319, 0.6706], ["O", 0.3957, 0.0847, 0.5781], ["O", 0.4408, 0.3164, 0.9585], ["O", 0.9825, 0.4709, 0.9198], ["O", 0.1767, 0.8276, 0.9147], ["O", 0.9618, 0.5827, 0.848], ["O", 0.4602, 0.2188, 0.5205], ["O", 0.1331, 0.6212, 0.4725], ["O", 0.8894, 0.801, 0.5827], ["Al", 0.0183, 0.7274, 0.5799], ["O", 0.9073, 0.1439, 0.7739], ["O", 0.9211, 0.3862, 0.4787], ["O", 0.767, 0.2647, 0.7213], ["O", 0.6647, 0.6672, 0.7091], ["Al", 0.9116, 0.8362, 0.8896], ["O", 0.6372, 0.6314, 0.4561], ["O", 0.8859, 0.8678, 0.4734], ["O", 0.7307, 0.5218, 0.5354], ["Al", 0.6958, 0.015, 0.5526], ["O", 0.9868, 0.585, 0.6879], ["O", 0.8484, 0.8168, 0.7044], ["Al", 0.5714, 0.1248, 0.7053], ["O", 0.4727, 0.2732, 0.8777], ["O", 0.5256, 0.5075, 0.5056], ["O", 0.9845, 0.3247, 0.7233], ["O", 0.9751, 0.9357, 0.7445], ["O", 0.9941, 0.6052, 0.6058], ["O", 0.8698, 0.9139, 0.9772], ["O", 0.2564, 0.1924, 0.8399], ["O", 0.0809, 0.0207, 0.8213], ["O", 0.4039, 0.4085, 0.6395], ["Al", 0.1098, 0.5141, 0.9385], ["O", 0.1955, 0.0557, 0.8959], ["O", 0.7608, 0.5379, 0.9016], ["O", 0.425, 0.1076, 0.9289], ["O", 0.4685, 0.0592, 0.7309], ["Al", 0.8744, 0.3257, 0.6918], ["Al", 0.6018, 0.1929, 0.5307], ["Al", 0.5536, 0.0514, 0.7765], ["Al", 0.2895, 0.9125, 0.5253], ["Al", 0.9236, 0.9413, 0.6957], ["O", 0.6065, 0.9588, 0.9406], ["Al", 0.1332, 0.1666, 0.9284], ["O", 0.657, 0.4389, 0.7601], ["O", 0.235, 0.0487, 0.5256], ["O", 0.9398, 0.7148, 0.7766], ["O", 0.3637, 0.4147, 0.5572], ["Al", 0.32, 0.3554, 0.9346], ["O", 0.0345, 0.1966, 0.5129], ["O", 0.008, 0.9332, 0.6535], ["Al", 0.7429, 0.8582, 0.825], ["O", 0.8213, 0.021, 0.6194], ["O", 0.478, 0.9725, 0.6467], ["O", 0.0282, 0.0554, 0.5749], ["O", 0.8034, 0.9381, 0.8992], ["O", 0.1392, 0.0925, 0.9733], ["O", 0.3288, 0.8324, 0.5676], ["Al", 0.9674, 0.3228, 0.9087], ["O", 0.0791, 0.4097, 0.545], ["Al", 0.5907, 0.4724, 0.8019], ["O", 0.8299, 0.9577, 0.5447], ["Al", 0.965, 0.0133, 0.7895], ["Al", 0.9037, 0.5456, 0.6473], ["O", 0.1923, 0.4396, 0.6049], ["O", 0.5718, 0.166, 0.8043], ["O", 0.4123, 0.1996, 0.6565], ["O", 0.8571, 0.2389, 0.6471], ["O", 0.3455, 0.8694, 0.7192], ["Al", 0.975, 0.3221, 0.5229], ["O", 0.9246, 0.7135, 0.9229], ["O", 0.6445, 0.568, 0.9756], ["O", 0.3709, 0.669, 0.7637], ["O", 0.9926, 0.7382, 0.526], ["Al", 0.0599, 0.4805, 0.5919], ["Al", 0.1277, 0.7068, 0.5147], ["O", 0.5627, 0.3661, 0.5618], ["Al", 0.7127, 0.3867, 0.5524], ["O", 0.6258, 0.1298, 0.8907], ["O", 0.7523, 0.7398, 0.51], ["Al", 0.6691, 0.9901, 0.8936], ["Al", 0.6506, 0.3535, 0.7209], ["O", 0.4224, 0.0602, 0.8556], ["O", 0.6228, 0.1786, 0.9727], ["O", 0.347, 0.687, 0.9345], ["O", 0.3421, 0.6078, 0.6123], ["Al", 0.4234, 0.9142, 0.842], ["O", 0.8181, 0.1175, 0.9492], ["Al", 0.3235, 0.138, 0.8856], ["Al", 0.4811, 0.8342, 0.5576], ["O", 0.1271, 0.6311, 0.971], ["O", 0.2152, 0.4328, 0.9582], ["Al", 0.9462, 0.7163, 0.8267]]}, "structure_after_r2scan": {"lattice_angstrom": [[12.219, 0.0, 0.0], [0.0, 12.219, 0.0], [0.0, 0.0, 33.611]], "sites_fractional": [["In", 0.9695, 0.9879, 0.4513], ["In", 0.2823, 0.2756, 0.4536], ["In", 0.0171, 0.5029, 0.451], ["In", 0.2278, 0.7382, 0.4416], ["In", 0.5153, 0.9923, 0.4679], ["In", 0.7775, 0.3019, 0.4591], ["In", 0.5059, 0.5029, 0.4443], ["In", 0.7627, 0.7564, 0.448], ["As", 0.1367, 0.3717, 0.4081], ["As", 0.3868, 0.1156, 0.4165], ["As", 0.1188, 0.8903, 0.4057], ["As", 0.3774, 0.6319, 0.4047], ["As", 0.6384, 0.3756, 0.4054], ["As", 0.8676, 0.1415, 0.4136], ["As", 0.6257, 0.8845, 0.4112], ["As", 0.8861, 0.6234, 0.4074], ["In", 0.0021, 0.2503, 0.3644], ["In", 0.2601, 0.0092, 0.3642], ["In", 0.0021, 0.7525, 0.3619], ["In", 0.2516, 0.5011, 0.362], ["In", 0.5014, 0.2448, 0.3661], ["In", 0.751, 0.0068, 0.3649], ["In", 0.5081, 0.7593, 0.3632], ["In", 0.7558, 0.5052, 0.3621], ["As", 0.125, 0.125, 0.3181], ["As", 0.375, 0.375, 0.3181], ["As", 0.125, 0.625, 0.3181], ["As", 0.375, 0.875, 0.3181], ["As", 0.625, 0.125, 0.3181], ["As", 0.875, 0.375, 0.3181], ["As", 0.625, 0.625, 0.3181], ["As", 0.875, 0.875, 0.3181], ["In", 0.0, 0.0, 0.2726], ["In", 0.25, 0.25, 0.2726], ["In", 0.0, 0.5, 0.2726], ["In", 0.25, 0.75, 0.2726], ["In", 0.5, 0.0, 0.2726], ["In", 0.75, 0.25, 0.2726], ["In", 0.5, 0.5, 0.2726], ["In", 0.75, 0.75, 0.2726], ["As", 0.125, 0.375, 0.2272], ["As", 0.375, 0.125, 0.2272], ["As", 0.125, 0.875, 0.2272], ["As", 0.375, 0.625, 0.2272], ["As", 0.625, 0.375, 0.2272], ["As", 0.875, 0.125, 0.2272], ["As", 0.625, 0.875, 0.2272], ["As", 0.875, 0.625, 0.2272], ["In", 0.0, 0.25, 0.1818], ["In", 0.25, 0.0, 0.1818], ["In", 0.0, 0.75, 0.1818], ["In", 0.25, 0.5, 0.1818], ["In", 0.5, 0.25, 0.1818], ["In", 0.75, 0.0, 0.1818], ["In", 0.5, 0.75, 0.1818], ["In", 0.75, 0.5, 0.1818], ["As", 0.125, 0.125, 0.1363], ["As", 0.375, 0.375, 0.1363], ["As", 0.125, 0.625, 0.1363], ["As", 0.375, 0.875, 0.1363], ["As", 0.625, 0.125, 0.1363], ["As", 0.875, 0.375, 0.1363], ["As", 0.625, 0.625, 0.1363], ["As", 0.875, 0.875, 0.1363], ["In", 0.0043, 0.9929, 0.0881], ["In", 0.249, 0.2495, 0.0912], ["In", 0.9954, 0.5058, 0.0915], ["In", 0.2458, 0.7542, 0.0884], ["In", 0.4992, 0.9978, 0.0898], ["In", 0.7569, 0.2421, 0.0934], ["In", 0.4936, 0.5076, 0.0924], ["In", 0.7504, 0.7499, 0.0879], ["As", 0.1082, 0.3681, 0.0485], ["As", 0.3656, 0.1172, 0.0458], ["As", 0.1149, 0.8607, 0.0383], ["As", 0.3838, 0.6357, 0.042], ["As", 0.6212, 0.3716, 0.0563], ["As", 0.8568, 0.104, 0.0475], ["As", 0.62, 0.8721, 0.0416], ["As", 0.8734, 0.6216, 0.0405], ["In", 0.9672, 0.2409, 0.0056], ["In", 0.2474, 0.9894, 0.996], ["In", 0.9571, 0.7643, 0.9875], ["In", 0.227, 0.5178, 0.0142], ["In", 0.5052, 0.2474, 0.0119], ["In", 0.7105, 0.0128, 0.9904], ["In", 0.498, 0.7602, 0.9885], ["In", 0.7479, 0.4698, 0.0067], ["O", 0.6669, 0.0602, 0.7441], ["O", 0.429, 0.6559, 0.6824], ["Al", 0.4818, 0.4163, 0.8677], ["Ta", 0.4472, 0.704, 0.8917], ["Al", 0.1481, 0.8875, 0.6405], ["O", 0.6382, 0.92, 0.8481], ["O", 0.2111, 0.8105, 0.4991], ["O", 0.5281, 0.5537, 0.8921], ["O", 0.4367, 0.867, 0.8966], ["O", 0.2161, 0.2083, 0.5777], ["Al", 0.6364, 0.5889, 0.9261], ["O", 0.2291, 0.7682, 0.6475], ["O", 0.3945, 0.9025, 0.9768], ["Ta", 0.1429, 0.9142, 0.8725], ["O", 0.643, 0.1247, 0.6626], ["Ta", 0.3204, 0.715, 0.7146], ["Ta", 0.9378, 0.9442, 0.5964], ["Al", 0.9825, 0.2658, 0.7736], ["O", 0.8219, 0.3282, 0.9833], ["O", 0.6786, 0.1402, 0.5721], ["O", 0.2349, 0.0014, 0.6425], ["Al", 0.0327, 0.4758, 0.8177], ["Al", 0.4588, 0.3693, 0.5194], ["Al", 0.7792, 0.1117, 0.6545], ["O", 0.4292, 0.9085, 0.5117], ["O", 0.7272, 0.7827, 0.7779], ["Al", 0.9015, 0.5788, 0.8987], ["O", 0.7359, 0.4027, 0.6063], ["O", 0.0294, 0.2586, 0.9503], ["Al", 0.4729, 0.4391, 0.5948], ["Al", 0.2649, 0.7214, 0.5986], ["O", 0.8259, 0.7531, 0.8537], ["O", 0.6814, 0.2937, 0.5092], ["O", 0.0618, 0.2407, 0.8806], ["O", 0.0001, 0.9452, 0.9081], ["Al", 0.6895, 0.4902, 0.6456], ["O", 0.4501, 0.4707, 0.8185], ["Ta", 0.3722, 0.0639, 0.6325], ["O", 0.8612, 0.3163, 0.5572], ["Al", 0.8661, 0.8127, 0.5274], ["O", 0.0868, 0.8466, 0.5945], ["Al", 0.8713, 0.818, 0.7585], ["O", 0.5714, 0.7218, 0.9295], ["Al", 0.8567, 0.3267, 0.6094], ["Al", 0.6535, 0.6756, 0.758], ["Al", 0.4304, 0.6268, 0.8092], ["Al", 0.7214, 0.3902, 0.8877], ["Al", 0.1423, 0.2785, 0.8397], ["Al", 0.2232, 0.3505, 0.5607], ["O", 0.6312, 0.4072, 0.848], ["O", 0.2509, 0.036, 0.7651], ["O", 0.0889, 0.5208, 0.7728], ["O", 0.8137, 0.4415, 0.6773], ["Al", 0.5796, 0.8831, 0.6261], ["O", 0.779, 0.617, 0.644], ["O", 0.9591, 0.3583, 0.8127], ["O", 0.5762, 0.6131, 0.7939], ["O", 0.4949, 0.7729, 0.6109], ["Al", 0.7473, 0.7336, 0.676], ["Al", 0.7944, 0.1241, 0.741], ["Al", 0.1218, 0.1259, 0.5475], ["O", 0.5967, 0.9173, 0.574], ["O", 0.1629, 0.664, 0.5656], ["O", 0.2555, 0.2686, 0.5133], ["O", 0.2702, 0.8911, 0.8439], ["Al", 0.5309, 0.1496, 0.8523], ["O", 0.4685, 0.7557, 0.8372], ["O", 0.6032, 0.4007, 0.6747], ["O", 0.0276, 0.803, 0.8546], ["Al", 0.2554, 0.5117, 0.8668], ["O", 0.4105, 0.3753, 0.4681], ["O", 0.2242, 0.5165, 0.6886], ["Al", 0.3305, 0.1606, 0.5422], ["Al", 0.2848, 0.4886, 0.6416], ["O", 0.6312, 0.0564, 0.5058], ["Al", 0.3655, 0.9703, 0.7518], ["O", 0.8542, 0.9216, 0.8041], ["Al", 0.7513, 0.244, 0.9475], ["O", 0.5349, 0.2573, 0.7175], ["O", 0.6867, 0.8409, 0.6527], ["O", 0.4603, 0.9377, 0.7915], ["O", 0.1591, 0.4262, 0.8419], ["O", 0.6426, 0.3272, 0.9252], ["O", 0.2566, 0.2332, 0.9183], ["O", 0.1105, 0.2206, 0.7917], ["Ta", 0.1056, 0.5683, 0.7209], ["Al", 0.189, 0.1007, 0.8027], ["Al", 0.4619, 0.9639, 0.936], ["O", 0.9636, 0.4114, 0.6253], ["Al", 0.5344, 0.2148, 0.9272], ["O", 0.561, 0.5427, 0.6172], ["Al", 0.8925, 0.9945, 0.9368], ["Al", 0.2065, 0.6933, 0.9318], ["Al", 0.4739, 0.6487, 0.6334], ["O", 0.8304, 0.3027, 0.8999], ["Ta", 0.6359, 0.618, 0.5143], ["O", 0.5318, 0.7103, 0.5363], ["O", 0.3377, 0.6215, 0.8528], ["O", 0.1679, 0.5825, 0.8997], ["O", 0.3488, 0.429, 0.8924], ["O", 0.8476, 0.0579, 0.6981], ["O", 0.162, 0.7077, 0.7247], ["Al", 0.484, 0.3133, 0.6718], ["O", 0.3966, 0.078, 0.5791], ["O", 0.4429, 0.3094, 0.9588], ["O", 0.9836, 0.4663, 0.9201], ["O", 0.1766, 0.822, 0.9167], ["O", 0.9623, 0.5751, 0.8488], ["O", 0.4607, 0.2133, 0.5221], ["O", 0.1336, 0.6164, 0.4736], ["O", 0.8904, 0.7945, 0.5844], ["Al", 0.019, 0.7202, 0.5816], ["O", 0.9044, 0.1358, 0.7758], ["O", 0.9214, 0.3822, 0.4806], ["O", 0.7658, 0.2576, 0.7228], ["O", 0.6639, 0.6616, 0.709], ["Al", 0.9113, 0.8289, 0.8901], ["O", 0.6374, 0.6264, 0.4574], ["O", 0.8871, 0.862, 0.4753], ["O", 0.7309, 0.5153, 0.5363], ["Al", 0.6965, 0.0083, 0.5533], ["O", 0.9849, 0.5796, 0.6902], ["O", 0.849, 0.8098, 0.7049], ["Al", 0.5698, 0.1179, 0.7053], ["O", 0.4741, 0.2655, 0.878], ["O", 0.5253, 0.5019, 0.5072], ["O", 0.982, 0.3162, 0.7254], ["O", 0.9744, 0.9291, 0.7455], ["O", 0.9959, 0.5992, 0.6084], ["O", 0.8705, 0.9104, 0.9788], ["O", 0.2543, 0.1838, 0.8407], ["O", 0.0802, 0.0122, 0.8225], ["O", 0.4032, 0.4037, 0.6414], ["Al", 0.1117, 0.5069, 0.9391], ["O", 0.1961, 0.0481, 0.8971], ["O", 0.7614, 0.5313, 0.9023], ["O", 0.4248, 0.1014, 0.9297], ["O", 0.4668, 0.0531, 0.7313], ["Al", 0.8735, 0.319, 0.6934], ["Al", 0.6024, 0.1854, 0.5318], ["Al", 0.5527, 0.0444, 0.7764], ["Al", 0.2896, 0.9068, 0.5268], ["Al", 0.9235, 0.9351, 0.6965], ["O", 0.6066, 0.9519, 0.9416], ["Al", 0.1313, 0.1644, 0.9276], ["O", 0.657, 0.4332, 0.7606], ["O", 0.2359, 0.0432, 0.5269], ["O", 0.9428, 0.7074, 0.777], ["O", 0.3627, 0.4083, 0.559], ["Al", 0.3219, 0.3486, 0.9351], ["O", 0.0341, 0.1909, 0.5144], ["O", 0.01, 0.927, 0.6551], ["Al", 0.7436, 0.8485, 0.8253], ["O", 0.8246, 0.014, 0.6214], ["O", 0.4788, 0.9683, 0.6478], ["O", 0.0311, 0.0485, 0.576], ["O", 0.8032, 0.9301, 0.901], ["O", 0.1314, 0.0888, 0.9728], ["O", 0.329, 0.8264, 0.569], ["Al", 0.9684, 0.3185, 0.9086], ["O", 0.0794, 0.4025, 0.5475], ["Al", 0.5895, 0.4673, 0.802], ["O", 0.8312, 0.9513, 0.546], ["Al", 0.9642, 0.0056, 0.7905], ["Al", 0.9037, 0.5388, 0.6493], ["O", 0.192, 0.4331, 0.6079], ["O", 0.5726, 0.1569, 0.805], ["O", 0.4127, 0.1937, 0.6577], ["O", 0.8569, 0.2333, 0.6487], ["O", 0.3489, 0.8585, 0.7201], ["Al", 0.9747, 0.3165, 0.5245], ["O", 0.9243, 0.7075, 0.924], ["O", 0.6429, 0.5641, 0.9758], ["O", 0.3627, 0.6575, 0.7635], ["O", 0.9927, 0.7297, 0.5278], ["Al", 0.06, 0.474, 0.5942], ["Al", 0.1282, 0.7002, 0.5162], ["O", 0.5616, 0.3621, 0.5638], ["Al", 0.711, 0.3812, 0.554], ["O", 0.6252, 0.1205, 0.8914], ["O", 0.7521, 0.7345, 0.5116], ["Al", 0.6692, 0.9807, 0.8942], ["Al", 0.6503, 0.3468, 0.7216], ["O", 0.4218, 0.0526, 0.8565], ["O", 0.6247, 0.1729, 0.9733], ["O", 0.3487, 0.6816, 0.9348], ["O", 0.3439, 0.6014, 0.6131], ["Al", 0.4216, 0.9068, 0.8423], ["O", 0.8223, 0.1138, 0.9497], ["Al", 0.3228, 0.1309, 0.886], ["Al", 0.4813, 0.8286, 0.5585], ["O", 0.1295, 0.6242, 0.9718], ["O", 0.2186, 0.4271, 0.9592], ["Al", 0.948, 0.7084, 0.827]]}, "definitions": "The barrier for holes is the channel's valence edge less the insulator's, and that for electrons is the insulator's conduction edge less the channel's. By our own rule, the glass's valence edge passes over one filled level for every 20 anions, which in oxides usually puts it 0.2 to 0.7 eV under the highest, and with nitrogen can put it further. Its conduction edge passes over up to as many empty levels that are spread over fewer than ten atoms.", "run_times": ["r²SCAN and HSE06 on the channel's crystal in our DFT code (8 atoms): 52 s on 16 vCPUs (AMD EPYC).", "melt, quench and vibrations of the glass with PET-MAD, 6 runs (120 atoms): 1,662 to 2,682 s each on 4 vCPUs (AMD EPYC).", "r²SCAN relaxation of the glass in our DFT code, 6 runs (120 atoms): 97 to 299 s each on 16 vCPUs (AMD EPYC, Intel Xeon).", "levels of the glass in our DFT code, once with HSE06 and twice with dielectric-dependent PBE0, 6 runs (120 atoms): 149 to 371 s each on 16 vCPUs (AMD EPYC, Intel Xeon).", "melt and quench of the insulator on the channel with PET-MAD, 10 runs (282 atoms): 761 to 1,756 s each on 16 vCPUs (AMD EPYC, Intel Xeon).", "r²SCAN relaxation of the stack in our DFT code, 10 runs (282 atoms): 248 to 1,060 s each on 16 vCPUs (AMD EPYC, Intel Xeon)."]}